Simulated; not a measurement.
{"formula": "MoAs2S", "space_group": "C2/m", "property": "optical response and colour of a metal", "method": {"name": "r²SCAN", "program": "dft", "known_error": "In our tests on 21 metals, its reflectance near 633 nm missed the measured one by 4 percentage points in the median, but by 19 to 28 in copper, TiN and AuAl₂, and in an earlier test by 38 in VN."}, "notes": ["The spectrum is that of independent particles, without local fields or spin–orbit coupling. The free electrons' damping isn't calculated, but taken as 0.1 eV. The transitions between bands are smeared by 0.1 eV, and their lifetimes, which would smooth peaks and dips, are left out.", "A reflectance is a flat surface's at normal incidence, and the colour is that of its mirror reflection in daylight. They and ε are means over polarisations. The film is free-standing and has that mean ε, and the sunlight is AM1.5G. The sphere is far smaller than the wavelength, and a value for a range is a mean over photon energy.", "The lowest plasmon is taken as the first energy at which ε₁ rises through zero with an ε₂ under 2, or under 5 if that zero is sharp. The strongest peak of energy loss can lie far higher. Over 8 eV ε₁ often grazes zero, so the plasmon can be many eV wide, and another zero could have counted. Its energy hasn't been tested against measurement."], "values": {"unscreened_plasma_energy_of_free_electrons_eV": 3.21, "least_unscreened_plasma_energy_over_polarisations_eV": 0.79, "polarisation_of_plasmon_and_onset": "in the direction in which the crystal conducts best", "lowest_plasmon_eV": 8.18, "interband_onset_eV": 0.33, "reflectance_percent": {"450 nm": 45, "550 nm": 45, "633 nm": 42, "650 nm": 42}, "permittivity_at_633_nm": {"ε1": 9.2, "ε2": 11}, "interband_ε2": {"0.5 eV": 8.3, "0.75 eV": 14, "1 eV": 17, "1.25 eV": 13, "1.5 eV": 12, "2 eV": 11, "3 eV": 12, "5 eV": 12}, "colour_CIELAB": {"L*": 73, "a*": -2, "b*": 0, "C*": 2}, "sunlight_absorbed_by_an_opaque_piece_percent": 55, "daylight_through_a_10_nm_film_percent": 33, "width_of_hyperbolic_range_eV": 0.29, "absorption_of_a_small_sphere_in_water_um2_per_um3": {"400 to 700 nm": 9.5, "700 to 1350 nm": 4.0}, "mean_interband_ε2_from_800_to_2500_nm": 14}, "structure": {"cell": {"a": 16.654, "b": 3.064, "c": 6.314, "beta": 92.68}, "sites": [["Mo", "4i", 0.2446, 0, 0.3222], ["As", "4i", 0.0273, 0, 0.8239], ["As", "4i", 0.1717, 0, 0.9323], ["S", "4i", 0.3542, 0, 0.5819]], "relaxed_in": "r²SCAN", "starting_structure": "a calculated one from the Alexandria database"}, "ground_state": {"method": "r²SCAN", "program": "dft", "energy_above_hull_meV_per_atom": 62, "magnetic_order": "none"}, "notes_on_the_results": {"notes": ["The free electrons' plasma energy is 3.21 eV (5.3 along b, 1.6 at 17° from c and 0.8 at 20° from a). The plasmon is given for light polarised in the direction in which the crystal conducts best. That polarisation's ε₁ first rises through zero at 0.91 eV, but with an ε₂ of 30 that is too damped to count as a plasmon. The lowest zero that is sharp, or has little loss, is the plasmon at 8.18 eV.", "Up to 8 eV, the mean ε₂ of the transitions between bands has local peaks of 19 at 1.1 eV, 15 at 2.6 eV and 15 at 3.4 eV. For light polarised in the direction in which the crystal conducts best, the ε₂ of the transitions between bands first reaches 1 at 0.33 eV. A clear window, in which it stays under 1 just above the plasmon, is looked for only where the plasmon lies under 5 eV.", "At 633 nm, by axis, ε is −0.62 + 22i along b, 13 + 4.9i at 4° from c and 16 + 7.1i nearly perpendicular to the bc plane. Depending on the polarisation, the reflectance runs from 33 to 55%, a contrast of 22 points.", "The absorption of a small sphere of it in water has no strong, clear peak between 0.5 and 5 eV, but rises to 43 μm² per μm³ by 5 eV. The sphere's plasmon needs ε₁ near −3.5 and a small ε₂.", "From 0.3 eV, the lowest energy that is looked at, to 0.59 eV the crystal is hyperbolic: ε₁ is negative for one polarisation and positive for another, and in both larger in size than ε₂. The loss matters least at 0.36 eV, where ε is −156 + 57i along b and 17 + 3.6i at 6° from a. Its upper end is set by the negative ε₁, and just beyond it ε is −31 + 31i along b."]}, "run_times": {"this_property": ["r²SCAN single point with independent-particle optics (8 atoms, 400 k-points, 108 bands, k·p interpolation between the k-points): 1.9 min on 4 vCPUs (AMD EPYC)."]}}